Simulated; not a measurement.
{"formula": "Tl6Se2S", "space_group": "C2/m", "property": "relaxed structure and formation energy", "method": {"name": "r²SCAN+rVV10", "program": "our DFT code", "known_error": "On layered crystals in our tests, it missed measured formation enthalpies by 0.08 eV per atom and volumes by 1.9% on average. Its competing phases and elements may have used any of our builds. Put on one zero, their energies agreed within 0.13 meV per atom in nine of ten, but about one magnetic run in fifty ended in another state."}, "notes": ["A learned potential took the relaxation's first steps, and DFT finished it. No distortion of lower symmetry was looked for, except any that an order of spins or orbitals brings, so the crystal may be unstable against one.", "The values with spin–orbit coupling rest on a further run, with no atom moved. All the others leave it out. In our tests on six compounds, our DFT code and VASP differed by 0.01 eV per atom on average in the coupling's effect on the formation energy.", "The hull is built from a list of measured and predicted phases of these elements, in the same method. Most of those were relaxed by a learned potential and then loosely by DFT, which in a few left the potential's cell as it was.", "Without spin–orbit coupling, which lowers free atoms of Tl, Pb, Bi and Po, the cohesive energy is too high.", "A label such as Tl1 counts that element's sites, in the structure's order.", "The formation energy is relative to hcp Tl, trigonal Se and orthorhombic S₈.", "Our list of phases has no other structure of this formula, so none was compared.", "Without spin–orbit coupling, a narrow gap in r²SCAN+rVV10 of a compound of Sb, Te, Hg or Tl can be too wide as well as too narrow.", "With spin–orbit coupling a gap in r²SCAN+rVV10 is usually too narrow, so it needn't be nearer the real one than the gap without."], "caution": "Some of these results are doubtful; see the notes after them.", "values": {"formation_energy_eV_per_atom": -0.419, "energy_above_hull_meV_per_atom": 3, "cohesive_energy_eV_per_atom": 2.93, "band_gap_eV": 0.58, "gap_is_direct": false, "least_direct_gap_eV": 0.87, "density_g_per_cm3": 8.66, "volume_Å3_per_atom": 30.18, "magnetic_order": "none", "formation_energy_with_spin_orbit_eV_per_atom": -0.353, "band_gap_with_spin_orbit_eV": 0.45, "least_direct_gap_with_spin_orbit_eV": 0.69, "dimensions_of_bonding": 2, "is_polar": false, "nearest_neighbours_Å": {"Tl–S": 2.85, "Tl–Se": 2.99}, "neighbours": {"Tl1": "1 S at 2.85 Å, 2 Se at 3.05 Å and 4 Tl (2 at 3.59 and 2 at 3.61 Å)", "Tl2": "3 Se (2 at 2.99 and 1 at 3.12 Å) and 5 Tl (1 at 3.55, 2 at 3.59 and 2 at 3.61 Å)", "Tl3": "2 S at 2.96 Å, 1 Se at 3.02 Å and 3 Tl (2 at 3.49 and 1 at 3.55 Å)", "Se": "6 Tl at 2.99 to 3.12 Å [SeTl₆ octahedron, angles 72 to 112°]", "S": "6 Tl (2 at 2.85 and 4 at 2.96 Å) [STl₆ octahedron, angles 85 to 95°]"}, "lowest_mixture_of_other_formulas": [{"formula": "Tl2Se", "space_group": "P3", "share_of_atoms": 0.667, "formation_energy_eV_per_atom": -0.424, "structure_is_by_analogy": true}, {"formula": "Tl2S", "space_group": "P3", "share_of_atoms": 0.333, "formation_energy_eV_per_atom": -0.418, "structure_is_from": "the Materials Project"}], "energy_above_that_mixture_meV_per_atom": 3}, "structure": {"cell": {"a": 13.299, "b": 4.384, "c": 9.448, "beta": 99.51}, "sites": [["Tl", "4i", 0.0498, 0, 0.3056], ["Tl", "4i", 0.3569, 0, 0.3978], ["Tl", "4i", 0.3534, 0, 0.0214], ["Se", "4i", 0.2909, 0, 0.6996], ["S", "2a", 0, 0, 0]], "relaxed_in": "r²SCAN+rVV10", "before_relaxation": {"source": "a calculated one from the Alexandria database", "space_group": "C2/m", "cell": {"a": 13.965, "b": 4.432, "c": 9.75, "beta": 99.3}, "sites": [["Tl", "4i", 0.045, 0, 0.3023], ["Tl", "4i", 0.3452, 0, 0.3894], ["Tl", "4i", 0.3566, 0, 0.0097], ["Se", "4i", 0.3004, 0, 0.6945], ["S", "2a", 0, 0, 0]]}}, "notes_on_the_results": {"notes": ["With a gap as narrow as this crystal's, r²SCAN+rVV10 can put the wrong valley lowest, as it does in Ge.", "Through its 2 Se and 1 S, Tl1 shares edges with 3 Tl, and corners with 9 Tl (Tl–Se/S–Tl 72 to 180°). Through its 3 Se, Tl2 shares edges with 3 Tl, and corners with 9 Tl (Tl–Se–Tl 72 to 161°). Through its 1 Se and 2 S, Tl3 shares edges with 3 Tl, and corners with 9 Tl (Tl–S/Se–Tl 89 to 180°).", "The strongest bonds, judged by their lengths, form layers, and the shortest contact between those is Tl–Tl at 3.49 Å.", "No moments survive from a start with parallel spins.", "The band gap is indirect, from a point near k = (0.15, 0, −0.21) to the zone-boundary point k = (0.5, 0.5, 0). The least direct gap lies at a point near k = (0.06, 0, −0.12). Here k is in the reciprocal axes of the conventional cell."]}, "run_times": {"relaxation_and_ground_state": ["The learned potential PET-MAD, first guess at the structure, which DFT may not use (9 atoms): 9 s on 4 vCPUs (AMD EPYC).", "Our DFT code, r²SCAN+rVV10 single point, 2 runs (9 atoms): 12 s (48 k-points) and 17 s (36 k-points, spin-polarised) on 4 vCPUs (Intel Xeon).", "Our DFT code, r²SCAN+rVV10 relaxation, 2 runs (9 atoms): 10 s (162 k-points, 6 steps) and 15 s (81 k-points, 9 steps) on 16 vCPUs.", "Our DFT code, r²SCAN+rVV10 single point with band energies, 2 runs (9 atoms, 108 k-points): 10 s (bands at 44 k-points) and 15 s (bands at 143 k-points) on 16 vCPUs (Intel Xeon).", "Our DFT code, r²SCAN+rVV10 single point with band energies, 3 runs (9 atoms, 108 k-points, bands at 11 k-points): 21 to 23 s each on 4 vCPUs (Intel Xeon), summing to 66 s.", "Our DFT code, r²SCAN+rVV10+SOC single point with band energies, 2 runs (9 atoms, 48 k-points): 7 s (bands at 11 k-points) and 21 s (with a search for the band edges over many further k-points) on 16 vCPUs.", "Together these used 28 vCPU-minutes."]}}